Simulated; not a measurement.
{"formula": "ZnCr2VO6", "space_group": "P1", "property": "Bader charges", "method": {"name": "r²SCAN+U (U = 1 eV on Cr and 1 eV on V), with Bader's analysis of the density", "program": "our DFT code", "known_error": "In our tests on over 100 crystals, our DFT code's and VASP's mean charges of an element differed by 0.01 e in the median, and by about 0.3 e at most, in perchlorates, where our DFT code's match a calculation with all the electrons."}, "notes": ["Sites are numbered by element in the order of the structure's list, and are given only where an element's atoms differ by 0.05 e or more.", "A Bader charge is not an oxidation state: in a salt it's usually smaller, and in an alloy it also counts how the atoms share the space.", "Our own script averages the atoms' charges, and gives any maximum of the density on a bond between two like atoms of a non-metal or metalloid to those atoms.", "The remaining notes are on the crystal's structure and ground state.", "In our tests on oxides, the gap in r²SCAN with a U missed measured ones by 0.5 eV on average, and was about as often too wide as too narrow.", "r²SCAN+U can choose the wrong magnetic order, or give one to a crystal that really has none."], "caution": "The crystal's structure or ground state is in some doubt; see the notes after the results.", "structure": {"cell": {"a": 4.979, "b": 5.024, "c": 5.366, "alpha": 90.88, "beta": 117.24, "gamma": 119.24}, "sites": [["Zn", "1a", 0, 0, 0], ["Cr", "1a", 0.4422, 0.2138, 0.6467], ["Cr", "1a", 0.4506, 0.7221, 0.158], ["V", "1a", 0.0416, 0.5201, 0.5526], ["O", "1a", 0.2692, 0.9262, 0.8613], ["O", "1a", 0.274, 0.8085, 0.3874], ["O", "1a", 0.5286, 0.5985, 0.8545], ["O", "1a", 0.5962, 0.4493, 0.3812], ["O", "1a", 0.9495, 0.1252, 0.3627], ["O", "1a", 0.9512, 0.3383, 0.8604]], "relaxed_in": "r²SCAN+U (U = 1 eV on Cr and 1 eV on V)", "starting_structure": "a calculated one from the Alexandria database"}, "values": {"mean_charges_e": {"Zn": 1.37, "Cr": 1.89, "V": 2.18, "O": -1.22}, "charges_of_unlike_sites_e": {"O1": -1.22, "O2": -1.21, "O3": -1.24, "O4": -1.18, "O5": -1.24, "O6": -1.23}, "mean_basin_volumes_Å3": {"Zn": 9.0, "Cr": 7.7, "V": 7.0, "O": 11.3}}, "ground_state": {"method": "r²SCAN+U", "program": "our DFT code", "energy_above_hull_meV_per_atom": 76, "magnetic_order": "ferromagnetic", "kind_of_order_is_decided_in_this_method": false}, "notes_on_the_results": {"notes": ["The remaining notes are on the crystal's structure and ground state.", "The magnetic order is undecided, since the lowest states are too close to rank with confidence.", "The gap depends on the order: in r²SCAN+U and on the same k-points, another state, with opposed spins and no net moment, has a gap that is 0.30 eV wider."]}, "run_times": {"this_property": ["Our DFT code, r²SCAN+U single point with Bader charges (10 atoms, 448 k-points, spin-polarised): 66 s on 16 vCPUs (AMD EPYC)."]}}